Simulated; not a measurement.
{"formula": "LaAlO3", "space_group": "R-3c", "property": "the elastic constants, and the bulk, shear and Young's moduli", "method": {"name": "small strains, starting from the crystal as relaxed in RPBE", "program": "our DFT code", "run_in": "RPBE", "as_run": ["Our DFT code strained the relaxed crystal, in RPBE."], "in_general": "The cell is strained slightly along each independent direction, its atoms are relaxed, and the elastic constants are read from the stresses, in the ground state's own method and magnetic order. The moduli are Hill's means for a dense polycrystal at 0 K. They say how a perfect crystal gives at first, and nothing of when it yields or breaks. Our DFT code, VASP or ABINIT gives the forces and stresses, and our own scripts fit the constants to them. Outside our DFT code they also relax the atoms, and they correct VASP's stress for its cutoff."}, "notes": ["Our DFT code strained the relaxed crystal, in RPBE."], "caution": "Some of these results are doubtful; see the notes after them.", "values": {"bulk_modulus_in_GPa": null, "shear_modulus_in_GPa": null, "Young's_modulus_in_GPa": null}, "structure": {"cell": {"a": 5.459, "c": 13.303}, "sites": [["La", "6a", 0, 0, 0.25], ["Al", "6b", 0, 0, 0], ["O", "18e", 0.4571, 0, 0.25]], "relaxed_in": "RPBE", "starting_structure": "a measured one from the Crystallography Open Database"}, "notes_on_the_results": {"notes": ["Stiffness: a strain of about 1% moves atoms by up to 0.16 Å, too far for the stresses to be taken as linear in it, so there are no reliable elastic constants. The crystal is very soft along that motion, or unstable. Atoms of the site O move furthest, one of them roughly along [21−1], under the strain ε₃ = +1%, ε₄ = +0.7%, ε₅ = −1.3% (x along a and y in the plane of a and b).", "A linear fit to the stresses all the same gives, in GPa, C₁₁ = 312, C₁₂ = 110, C₁₃ = 85.0, C₃₃ = 328, C₄₄ = 102, C₁₄ = 42.0 (atoms relaxed under strains of about 1%, x along a and y in the plane of a and b). Hill's mean of those gives a bulk modulus of 168 GPa and a shear modulus of 97.5 GPa. These numbers may be far off, and don't count as results."]}, "run_times": {"this_calculation": ["Our DFT code, RPBE relaxation in a fixed cell for the elastic constants, 4 runs (10 atoms, 196 k-points): from 8 s (4 steps) to 17 s (10 steps) on 4 vCPUs (AMD EPYC), summing to 49 s."]}}